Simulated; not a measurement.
{"formula": "ScMnCoC2", "space_group": "I-4m2", "property": "orbital make-up of the electronic states", "method": {"name": "r²SCAN, with Löwdin's projections of the states", "program": "our DFT code", "known_error": "In our tests on 61 crystals, our DFT code and VASP agreed within 0.05 eV on a centre and 1 point on a share nine times in ten, but another choice of orbitals often changes a share by 10 to 60% of itself, and typically moves a centre by 0.1 eV, or by 0.3 for an early metal's d and 0.7 for a metal's p."}, "notes": ["Our DFT code projects the states on free atoms' orbitals, made orthogonal by Löwdin's method, and our own script averages over energy, so counts and shares are approximate.", "A shell's centre is the mean energy of the middle 80% of its filled states, over all its element's atoms, and its marks are the means around their 10% and 90% points. Its count includes its share of the bonds, so a formally empty shell has one too.", "Energies are from the Fermi level, and states are counted down to −12 eV, or −17 for Sc 3d and C 2p. A shell may have gaps between its marks, so its centre is a mean and needn't be a level. Weight in a distant band can pull a mark far out, and the centre too.", "Densities of states are of both spins, and are converged to about 5%, except beside narrow peaks and in dips. Those at the Fermi level are averaged over about 0.1 eV, so beside a steep edge they take in its tail.", "The rest of the states lies in shells that aren't named, such as most elements' outer s, or in no orbital, as between the atoms. Most metals' empty p shells aren't projected on, so their neighbours' counts and shares take in part of that weight.", "The d shell of Sc is wide enough to take in part of the neighbours' states, so its weight in the filled states and at the Fermi level can be too high.", "The remaining notes are on the crystal's structure and ground state.", "r²SCAN puts the magnetic metals Cr, Fe and Co too low in energy beside many of their compounds, so one that has been made can seem unstable, most of all where that element is among its competing phases."], "values": {"filled_shells": {"Sc 3d": {"electrons_per_atom": 1.8, "centre_eV": -2.78, "lower_mark_eV": null, "upper_mark_eV": -0.3}, "Mn 3d": {"electrons_per_atom": 5.8, "centre_eV": -2.52, "lower_mark_eV": -5.8, "upper_mark_eV": -0.4}, "Co 3d": {"electrons_per_atom": 7.7, "centre_eV": -2.76, "lower_mark_eV": -5.6, "upper_mark_eV": -0.8}, "C 2p": {"electrons_per_atom": 3.3, "centre_eV": -4.95, "lower_mark_eV": -6.7, "upper_mark_eV": -2.9}}, "states_at_the_fermi_level_per_eV_per_atom": 0.47, "mean_states_per_eV_per_atom_in_ranges_from_the_fermi_level": {"−1.5 to 0 eV": 0.74, "−0.3 to 0 eV": 0.68, "0 to 0.3 eV": 0.41, "0 to 1.5 eV": 0.55}, "shares_at_the_fermi_level_percent": {"Mn 3d": 40, "Sc 3d": 25, "Co 3d": 17, "C 2p": 12, "the rest": 6}, "states_at_the_fermi_level_per_eV_per_atom_of_its_element": {"Sc 3d": 0.59, "Mn 3d": 0.95, "Co 3d": 0.41, "C 2p": 0.15}}, "structure": {"cell": {"a": 3.405, "c": 8.872}, "sites": [["Sc", "2a", 0, 0, 0], ["Mn", "2c", 0, 0.5, 0.25], ["Co", "2d", 0, 0.5, 0.75], ["C", "4e", 0, 0, 0.3487]], "relaxed_in": "r²SCAN", "starting_structure": "a guess, made by putting other elements into a known structure and scaling its cell"}, "ground_state": {"method": "r²SCAN", "program": "our DFT code", "energy_above_hull_meV_per_atom": 267, "magnetic_order": "none"}, "notes_on_the_results": {"notes": ["Part of Sc 3d lies far down, among the s bands, which pull its lower mark down to −8.4 eV, so that isn't given as a value.", "Within 1.5 eV of the Fermi level the density of states, per eV and atom and averaged over about 0.1 eV, is highest (1.46) at +1.45 eV. Within 1.5 eV of the Fermi level it is lowest (0.38) at +0.70 eV."]}, "run_times": {"this_property": ["Our DFT code, r²SCAN single point with density of states (5 atoms, 11×11×11 k-mesh, 21×21×21 k-mesh for the density of states): 39 s on 4 vCPUs (AMD EPYC)."]}}